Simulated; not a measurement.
{"formula": "Ac2ONI", "space_group": "I-4m2", "property": "effective masses", "method": {"name": "r²SCAN+rVV10 without spin–orbit coupling or phonons, as the bare bands' conductivity masses, averaged over each edge's carriers at 300 K", "program": "The DFT code and BoltzTraP2 26.3.1", "known_error": "In our tests against HSE06 with spin–orbit coupling, r²SCAN's mean masses were 8% off for the electrons of 12 semiconductors and 13% off for the holes of nine, which were mostly too light."}, "notes": ["A carrier's mass is the harmonic mean over directions.", "The distance to the next band is the least at one k-point, among the states within 0.1 eV of the edge.", "Spin–orbit coupling on its heavy atoms can change the masses markedly.", "Values are capped at 50 mₑ. A heavier mass is only rough, and the interpolation's noise can make it far too light.", "Coordinates of k are in the reciprocal axes of the conventional cell.", "The remaining notes are on the crystal's structure and ground state.", "The gap in r²SCAN+rVV10 is typically 20 to 30% too narrow, by our tests."], "structure": {"cell": {"a": 4.32, "c": 14.121}, "sites": [["Ac", "4e", 0, 0, 0.3325], ["O", "2c", 0, 0.5, 0.25], ["N", "2d", 0, 0.5, 0.75], ["I", "2a", 0, 0, 0]], "relaxed_in": "r²SCAN+rVV10", "starting_structure": "a calculated one from the Alexandria database"}, "values": {"electron_mass_mₑ": 0.41, "electron_masses_by_direction_mₑ": {"in the ab plane": 0.28, "along c": 4.5}, "electron_density_of_states_mass_mₑ": 0.65, "effective_density_of_conduction_states_at_300_K_per_cm3": 1.3e+19, "conduction_bottom_at": "zone-boundary point k = (0, 0, 1)", "distance_to_the_next_conduction_band_eV": 1.0, "hole_mass_mₑ": 1.7, "hole_masses_by_direction_mₑ": {"in the ab plane": 1.1, "along c": "over 50"}, "hole_density_of_states_mass_mₑ": 3.6, "effective_density_of_valence_states_at_300_K_per_cm3": 1.7e+20, "valence_top_at": "zone-boundary point k = (0.5, 0.5, 0)", "distance_to_the_next_valence_band_eV": 1.1}, "ground_state": {"method": "r²SCAN+rVV10", "program": "dft", "energy_above_hull_meV_per_atom": 0, "magnetic_order": "none"}, "notes_on_the_results": {"notes": ["Holes, whose edge lies at the zone-boundary point k = (0.5, 0.5, 0): 1.14 mₑ in the ab plane and 110 along c, with a harmonic mean of 1.70. Their density-of-states mass, with all bands and valleys, is 3.62 mₑ. At the edge's own wavevector, the next band lies 1.20 eV lower. Among the states within 0.1 eV of the edge, that vertical distance falls to about 1.10 eV."]}, "run_times": {"this_property": ["r²SCAN+rVV10 single point with band energies, 5 runs (5 atoms, 64 k-points): from 10 s (bands at 1 k-point) to 49 s (bands at 216 k-points) on 4 vCPUs, summing to 2.2 min.", "r²SCAN+rVV10 single point with band energies, 2 runs (5 atoms, 64 k-points, bands at 320 k-points): 14 to 22 s each on 16 vCPUs (AMD EPYC).", "BoltzTraP2, band interpolation and Boltzmann transport (5 atoms, 2 bands, 525 irreducible k-points): 24 s on 4 vCPUs (Intel Xeon).", "Together these used 20 vCPU-minutes."]}}